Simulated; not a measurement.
{"material": "amorphous Y₀.₅Zr₀.₅O₁.₅N₀.₁₇ on GaN", "family": "amorphous insulators on GaN and silicon carbide", "design": {"channel": "GaN", "host": "Zr", "guest": "Y", "share": 0.5, "nitrogen": 0.1}, "what": "one cell of amorphous Y₀.₅Zr₀.₅O₁.₅N₀.₁₇", "formula": "Y18Zr18N6O54", "method": "Quenched from the melt with the learned potential PET-MAD, which also gave the vibrations, and relaxed with its cell in r²SCAN (our DFT code). The gap with vibrations is from one snapshot, so its difference from the gap at rest is noisy. A gap is at Γ. It passes over one filled level for every 20 anions, and up to as many empty ones that are spread over fewer than ten atoms. The optical permittivity is from r²SCAN in VASP.", "check_against_measurements": {"summary": "Barriers for holes were compared with 18 photoemission values from three groups, mostly of simple oxides on GaN. A change of insulator within one group's values was 0.63 eV off, against 1.03 eV for predicting no change, but among the metal oxides alone it was hardly better than predicting no change. Barriers for electrons failed the same check (1.6 eV off, no better than no change), and oxynitrides, the interface's own dipole and the other properties are unchecked.", "properties": {"barrier for holes": {"bar": "missed, with an error in a change of 0.63 eV, where 0.5 was allowed and predicting no change gives 1.03", "least_change_taken_as_resolved": "0.65 eV"}}, "failed": {"barrier for electrons": "an error in a change of 1.63 eV, against a bar of 0.50 and 1.60 for predicting no change"}}, "known_limit": "Against 12 measured cases on GaN and SiC, ten of this method's conduction edges were within about 0.8 eV, as often high as low. MgO's was about 3 eV too low, and that of an oxide of Al and Ti 1.5 eV too high. So a change in the barrier for electrons between insulators was no better than predicting none.", "caveats": ["By our own rule, a cell is partly crystallised if its cations' strongest Bragg peak is over half a perfect crystal's. Glassy ones have 0.15 to 0.4 of it, and some lie between.", "The hybrid's gaps of these glasses can miss those of real films by about 2 eV either way. Silica's is 9.9 eV against a measured 8.9 (Afanas'ev and Stesmans, 2000), and MgO's barriers on GaN are 2.3 eV for holes and 0.1 for electrons, against a measured 1.2 and 2.8 (Supardan and colleagues, 2019)."], "quench_ps": 13.8, "partly_crystallised": false, "density_g_cm3": 5.048, "optical_permittivity_zz": 4.35, "gap_ev": {"r2scan": 3.222, "hse06": 4.067, "dielectric_dependent_pbe0": 4.659, "dielectric_dependent_pbe0_with_vibrations": 4.484}, "cations": {"Y": {"anions_around": 6.222, "median_bond_angstrom": 2.304}, "Zr": {"anions_around": 5.944, "median_bond_angstrom": 2.139}}, "largest_force_left_ev_angstrom": 0.044, "structure_from_learned_potential": {"lattice_angstrom": [[11.209, 0.0, 0.0], [0.0, 11.209, 0.0], [0.0, 0.0, 11.209]], "sites_fractional": [["O", 0.798, 0.5358, 0.7758], ["Zr", 0.4745, 0.1154, 0.5036], ["Zr", 0.3634, 0.1295, 0.7833], ["O", 0.1381, 0.1374, 0.0698], ["Y", 0.7076, 0.1319, 0.0596], ["Zr", 0.1744, 0.9689, 0.0304], ["N", 0.7422, 0.4852, 0.3176], ["N", 0.9755, 0.7658, 0.3906], ["O", 0.3654, 0.5516, 0.9087], ["O", 0.6306, 0.0463, 0.6069], ["Y", 0.8134, 0.5358, 0.1323], ["O", 0.6253, 0.278, 0.9644], ["Zr", 0.9605, 0.8267, 0.5581], ["O", 0.8516, 0.389, 0.0125], ["Zr", 0.4795, 0.9524, 0.9976], ["Y", 0.1533, 0.4569, 0.2327], ["Y", 0.9762, 0.1968, 0.4264], ["O", 0.0587, 0.9477, 0.8766], ["Y", 0.6343, 0.8671, 0.497], ["N", 0.34, 0.0723, 0.3948], ["Zr", 0.6126, 0.6217, 0.333], ["Y", 0.77, 0.1885, 0.6505], ["O", 0.7928, 0.8688, 0.6126], ["O", 0.0961, 0.5705, 0.8587], ["O", 0.4491, 0.8427, 0.1449], ["O", 0.4604, 0.5553, 0.2288], ["O", 0.5799, 0.7948, 0.6763], ["N", 0.9226, 0.6596, 0.617], ["Zr", 0.7022, 0.3107, 0.327], ["O", 0.5065, 0.097, 0.0969], ["Y", 0.4508, 0.2758, 0.0537], ["O", 0.3948, 0.2567, 0.6275], ["N", 0.0671, 0.024, 0.3718], ["O", 0.5374, 0.0451, 0.8397], ["O", 0.1185, 0.8789, 0.6217], ["O", 0.3145, 0.3205, 0.2095], ["O", 0.3808, 0.0179, 0.632], ["O", 0.2694, 0.4747, 0.4074], ["Zr", 0.6669, 0.9431, 0.7638], ["Zr", 0.4315, 0.4044, 0.3198], ["Y", 0.3743, 0.6719, 0.0751], ["Y", 0.9791, 0.2581, 0.0901], ["O", 0.5388, 0.2927, 0.4472], ["O", 0.9641, 0.1253, 0.6095], ["O", 0.9822, 0.5499, 0.2233], ["Zr", 0.3981, 0.9121, 0.3111], ["O", 0.5568, 0.3232, 0.2144], ["Y", 0.8883, 0.9112, 0.9611], ["Zr", 0.2206, 0.4353, 0.8856], ["O", 0.5773, 0.5603, 0.6953], ["O", 0.6652, 0.5498, 0.9735], ["O", 0.6756, 0.6914, 0.1785], ["O", 0.6825, 0.9289, 0.0035], ["O", 0.1696, 0.2338, 0.4803], ["O", 0.2506, 0.9597, 0.1963], ["Zr", 0.4523, 0.6539, 0.7758], ["Y", 0.9781, 0.4923, 0.7214], ["O", 0.5025, 0.5198, 0.4581], ["O", 0.8772, 0.3037, 0.7832], ["O", 0.2113, 0.6254, 0.1562], ["Y", 0.345, 0.6568, 0.4885], ["O", 0.894, 0.1039, 0.004], ["O", 0.225, 0.778, 0.9639], ["O", 0.1924, 0.1048, 0.7367], ["O", 0.7576, 0.7876, 0.8318], ["O", 0.1392, 0.3617, 0.7389], ["Y", 0.2246, 0.8662, 0.7808], ["Zr", 0.2036, 0.3813, 0.5662], ["O", 0.0555, 0.2848, 0.2661], ["O", 0.5555, 0.9962, 0.3794], ["O", 0.4914, 0.7624, 0.3996], ["O", 0.639, 0.327, 0.7099], ["O", 0.133, 0.3999, 0.0347], ["Zr", 0.747, 0.6776, 0.6751], ["O", 0.5065, 0.7609, 0.9211], ["Y", 0.2092, 0.1489, 0.2637], ["O", 0.8119, 0.0411, 0.7941], ["Zr", 0.7336, 0.3955, 0.8728], ["O", 0.3464, 0.4936, 0.6449], ["O", 0.7935, 0.2548, 0.471], ["O", 0.8024, 0.2178, 0.2122], ["O", 0.0411, 0.4504, 0.5264], ["Zr", 0.509, 0.4034, 0.6107], ["Y", 0.9105, 0.5821, 0.4203], ["Zr", 0.0962, 0.8646, 0.2981], ["Y", 0.1947, 0.043, 0.5424], ["O", 0.3428, 0.2845, 0.8887], ["Y", 0.0701, 0.6714, 0.0321], ["O", 0.7158, 0.6796, 0.4754], ["O", 0.2589, 0.8102, 0.3856], ["O", 0.8656, 0.7085, 0.0246], ["O", 0.0386, 0.8635, 0.1139], ["Y", 0.0059, 0.1351, 0.7945], ["O", 0.334, 0.7339, 0.6759], ["Zr", 0.6818, 0.7251, 0.9961], ["N", 0.3223, 0.9957, 0.9159]]}, "structure_after_r2scan": {"lattice_angstrom": [[11.411, 0.131, 0.063], [0.131, 10.846, 0.077], [0.063, 0.077, 11.139]], "sites_fractional": [["O", 0.7972, 0.5305, 0.7788], ["Zr", 0.4777, 0.1176, 0.4972], ["Zr", 0.3578, 0.1226, 0.7731], ["O", 0.1204, 0.1456, 0.0571], ["Y", 0.6798, 0.1169, 0.1156], ["Zr", 0.1645, 0.9692, 0.0253], ["N", 0.7427, 0.4868, 0.3131], ["N", 0.9818, 0.7569, 0.3872], ["O", 0.3885, 0.5583, 0.8993], ["O", 0.635, 0.0537, 0.5988], ["Y", 0.8145, 0.5388, 0.1301], ["O", 0.6356, 0.2692, 0.9892], ["Zr", 0.9566, 0.8274, 0.5519], ["O", 0.8637, 0.3845, 0.0148], ["Zr", 0.4651, 0.952, 0.9921], ["Y", 0.1642, 0.4698, 0.2386], ["Y", 0.983, 0.1985, 0.4264], ["O", 0.0483, 0.9563, 0.8733], ["Y", 0.6361, 0.8695, 0.4909], ["N", 0.3516, 0.0869, 0.3771], ["Zr", 0.608, 0.6217, 0.3317], ["Y", 0.7718, 0.1925, 0.6528], ["O", 0.7889, 0.8687, 0.61], ["O", 0.0985, 0.5718, 0.8445], ["O", 0.4478, 0.8291, 0.1373], ["O", 0.4622, 0.5425, 0.2247], ["O", 0.5786, 0.8004, 0.6716], ["N", 0.9164, 0.6537, 0.611], ["Zr", 0.7083, 0.3126, 0.3506], ["O", 0.4785, 0.0982, 0.0981], ["Y", 0.4538, 0.2918, 0.0483], ["O", 0.3856, 0.2572, 0.6162], ["N", 0.0766, 0.0214, 0.3573], ["O", 0.522, 0.0464, 0.8327], ["O", 0.1134, 0.8614, 0.6135], ["O", 0.3196, 0.3252, 0.208], ["O", 0.3935, 0.0125, 0.6168], ["O", 0.2752, 0.4697, 0.4141], ["Zr", 0.6614, 0.9484, 0.7617], ["Zr", 0.4362, 0.3917, 0.3252], ["Y", 0.3525, 0.6622, 0.0757], ["Y", 0.953, 0.2356, 0.1116], ["O", 0.555, 0.294, 0.4662], ["O", 0.9537, 0.1092, 0.6033], ["O", 0.9887, 0.5473, 0.2022], ["Zr", 0.4064, 0.9194, 0.2971], ["O", 0.5644, 0.2943, 0.2311], ["Y", 0.8767, 0.916, 0.9582], ["Zr", 0.2445, 0.4557, 0.8617], ["O", 0.5799, 0.5628, 0.6897], ["O", 0.6678, 0.5434, 0.9802], ["O", 0.6753, 0.6975, 0.1819], ["O", 0.664, 0.9304, 0.0107], ["O", 0.1684, 0.22, 0.4852], ["O", 0.2563, 0.9619, 0.1805], ["Zr", 0.4608, 0.671, 0.7668], ["Y", 0.9771, 0.4834, 0.7216], ["O", 0.4962, 0.5194, 0.4609], ["O", 0.8807, 0.2979, 0.7827], ["O", 0.2016, 0.6742, 0.2039], ["Y", 0.3394, 0.6642, 0.4837], ["O", 0.8562, 0.0855, 0.0466], ["O", 0.217, 0.77, 0.9643], ["O", 0.1962, 0.0791, 0.7141], ["O", 0.7471, 0.7875, 0.832], ["O", 0.14, 0.3457, 0.7414], ["Y", 0.2067, 0.8574, 0.7785], ["Zr", 0.2072, 0.3694, 0.5678], ["O", 0.0626, 0.2945, 0.2636], ["O", 0.5659, 0.0013, 0.3603], ["O", 0.4899, 0.7666, 0.3958], ["O", 0.6319, 0.3235, 0.7275], ["O", 0.2105, 0.4898, 0.0407], ["Zr", 0.7457, 0.6757, 0.6746], ["O", 0.5072, 0.7687, 0.9153], ["Y", 0.2104, 0.1524, 0.2506], ["O", 0.8028, 0.0425, 0.7995], ["Zr", 0.7364, 0.3871, 0.8833], ["O", 0.3402, 0.4891, 0.6682], ["O", 0.8157, 0.2966, 0.4912], ["O", 0.8118, 0.2013, 0.2544], ["O", 0.0471, 0.4452, 0.5252], ["Zr", 0.5067, 0.4041, 0.6224], ["Y", 0.9083, 0.5725, 0.4219], ["Zr", 0.1044, 0.848, 0.2881], ["Y", 0.2096, 0.0153, 0.5183], ["O", 0.346, 0.2849, 0.8825], ["Y", 0.0662, 0.6616, 0.0365], ["O", 0.7118, 0.6768, 0.4725], ["O", 0.267, 0.8363, 0.3969], ["O", 0.8599, 0.7115, 0.0224], ["O", 0.0371, 0.8609, 0.1101], ["Y", 0.0219, 0.1413, 0.7742], ["O", 0.3333, 0.7413, 0.6684], ["Zr", 0.6716, 0.7301, 0.9999], ["N", 0.3095, 0.9905, 0.9065]]}, "run_times": ["r²SCAN and HSE06 on the channel's crystal in our DFT code (4 atoms): 11 s on 16 vCPUs (Intel Xeon).", "melt, quench and vibrations of the glass with PET-MAD, 6 runs (96 atoms): 1,442 to 2,959 s each on 4 vCPUs (AMD EPYC).", "r²SCAN relaxation of the glass in our DFT code, 6 runs (96 atoms): 143 to 380 s each on 16 vCPUs (AMD EPYC, Intel Xeon).", "levels of the glass in our DFT code, once with HSE06 and twice with dielectric-dependent PBE0, 6 runs (96 atoms): 178 to 672 s each on 16 vCPUs (AMD EPYC, Intel Xeon).", "melt and quench of the insulator on the channel with PET-MAD, 10 runs (283 atoms): 654 to 1,534 s each on 16 vCPUs (AMD EPYC, Intel Xeon).", "r²SCAN relaxation of the stack in our DFT code, 10 runs (373 atoms): 397 to 1,052 s each on 16 vCPUs (AMD EPYC, Intel Xeon)."]}